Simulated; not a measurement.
{"formula": "Cr5B3", "space_group": "I4/mcm", "property": "Bader charges", "method": {"name": "r²SCAN, with Bader's analysis of the density", "program": "our DFT code", "known_error": "In our tests on over 100 crystals, our DFT code's and VASP's mean charges of an element differed by 0.01 e in the median, and by about 0.3 e at most, in perchlorates, where our DFT code's match a calculation with all the electrons."}, "notes": ["Sites are numbered by element in the order of the structure's list, and are given only where an element's atoms differ by 0.05 e or more.", "A Bader charge is not an oxidation state: in a salt it's usually smaller, and in an alloy it also counts how the atoms share the space.", "Our own script averages the atoms' charges, and gives any maximum of the density on a bond between two like atoms of a non-metal or metalloid to those atoms.", "Electrons between the atoms, as in an electride, count as an atom's unless the density has a maximum there.", "The remaining notes are on the crystal's structure and ground state.", "r²SCAN puts the magnetic metals Cr, Fe and Co too low in energy beside many of their compounds, so one that has been made can seem unstable, most of all where that element is among its competing phases."], "structure": {"cell": {"a": 5.41, "c": 9.862}, "sites": [["Cr", "4c", 0, 0, 0], ["Cr", "16l", 0.1714, 0.6714, 0.1459], ["B", "4a", 0, 0, 0.25], ["B", "8h", 0.382, 0.882, 0]], "relaxed_in": "r²SCAN", "starting_structure": "a calculated one from the Materials Project"}, "values": {"mean_charges_e": {"Cr": 0.68, "B": -1.13}, "charges_of_unlike_sites_e": {"B1": -1.23, "B2": -1.07}, "mean_basin_volumes_Å3": {"Cr": 9.1, "B": 8.9}}, "ground_state": {"method": "r²SCAN", "program": "our DFT code", "energy_above_hull_meV_per_atom": 39, "magnetic_order": "none"}, "run_times": {"this_property": ["Our DFT code, r²SCAN single point with Bader charges (16 atoms, 600 k-points): 38 s on 4 vCPUs (Intel Xeon)."]}}